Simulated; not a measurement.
{"title": "The residual resistivity of Rh2Si (space group Pnma) with a long-range order of 0.74", "composition, at.%": {"Si": 33.3, "Rh": 66.7}, "the perfect crystal": "Rh2Si (space group Pnma), Pnma (62)", "series": ["The residual resistivity of Rh2Si (space group Pnma) as it loses its order", "The residual resistivity of silicides with a long-range order of about 0.75"], "method": "The Kubo–Greenwood formula, summed by our own script on the levels and velocities of plane-wave PAW DFT in VASP 6.6.1, in r²SCAN, PBEsol and LDA, all on structures that PBEsol relaxed at 400 eV on 2×2×2 k-points. Each method has one self-consistent run on each cell, on 8 other inequivalent k-points, at 400 eV, with a Gaussian smearing of 0.1 eV and the PBE PAW datasets Si and Rh. The runs have no spin, and no moments were tried. A periodic cell conducts perfectly by itself, so each one's conductivity, as a mean over directions, was summed with an added scattering rate η of 0.1 to 0.5 eV (a Lorentzian's half width), and fitted to 1/(ρ + aη) + cη. The result is the cells' mean ρ, and the extrapolation is our own. The atoms are at rest, so it leaves out phonons, as well as grain boundaries, surfaces, spin–orbit coupling and localisation beyond the cell.", "structures found by": "Three supercells of different shapes each had 64 Si and 128 Rh sites. In each, 11 random atoms of each element swapped places. The long-range order is 1 less the shares of each element's sites that hold the other, so that 0 is random. Each cell was shaken and relaxed on the learned potential PET-MAD, and PBEsol then relaxed its atoms and its cell. The disorder is frozen in, and wasn't annealed. We didn't calculate whether the crystal would hold so much, or would hold it in this form, so a real film may instead have other defects, clusters or a second phase.", "our tests": "We compared about 680 of our results with about 3 defects for each 100 sites, in PBEsol, with the dilute limit by another method and program, which they needn't match exactly. In hosts with ample carriers, about 530 defects with no spin gave a median of 0.99 times that limit, with four fifths between 0.78 and 1.22 times, and all between 0.3 and 2.5. Another 70 weak scatterers, whose limit is under 5 µΩ·cm, gave 0.8 to 2.3 times, and 34 that were run with spin 0.2 to 1.9. In semimetals and other hosts with few carriers, 46 gave 0.1 to 3.3 times. That leaves out the cases that we call unresolved and ten whose guests lay in another place, and no larger amount was compared. The functionals share these errors, so their spread is no bound on them.", "lab check": "This method narrowly passed its lab check on crystals. r²SCAN (or PBEsol, for three with moments) was off by a factor of 1.32 on average, where our limit for passing is 1.35, against the measured residual resistivities of 21 crystals with 2 to 26% of vacancies or solutes. It gave 0.6 to 1.3 times the measured value, but 3.5 times for one nitride whose perfect crystal is unstable. It put in the right order all ten pairs that differ only in amount, and whose measured values differ by over 20%. None had interstitials or exchanged atoms, and none was of NiAl, TiN, Ru, Mo, Rh or Ir.", "doubts": ["Some of these results are doubtful; see the notes after them."], "results": {"r²SCAN": {"the residual resistivity, in µΩ·cm": 147, "the same from each cell alone, µΩ·cm": [154, 143, 145], "the same from η of 0.2 to 0.6 eV, µΩ·cm": 147, "the same for the perfect crystal, which should give zero, µΩ·cm": 20.4, "states at the Fermi level, per eV and atom": 0.71, "the perfect crystal's states there": 0.73, "energy over the perfect crystal, eV per atom": 0.191}, "PBEsol": {"the residual resistivity, in µΩ·cm": 145, "the same from each cell alone, µΩ·cm": [153, 140, 142], "the same from η of 0.2 to 0.6 eV, µΩ·cm": 145, "the same for the perfect crystal, which should give zero, µΩ·cm": 20.6, "states at the Fermi level, per eV and atom": 0.76, "the perfect crystal's states there": 0.78, "energy over the perfect crystal, eV per atom": 0.189}, "LDA": {"the residual resistivity, in µΩ·cm": 144, "the same from each cell alone, µΩ·cm": [152, 139, 142], "the same from η of 0.2 to 0.6 eV, µΩ·cm": 144, "the same for the perfect crystal, which should give zero, µΩ·cm": 20.5, "states at the Fermi level, per eV and atom": 0.76, "the perfect crystal's states there": 0.79, "energy over the perfect crystal, eV per atom": 0.191}}, "the methods' range, as % of their mean": 2, "the relaxed cells, in PBEsol": {"density, g/cm³": 9.78, "the perfect crystal's density, g/cm³": 9.98, "swelling over the perfect crystal with as many sites, % by volume (unsure by 0.5 points or more)": 2.0, "the largest principal strain of any cell against the perfect crystal, at equal volumes, % (unsure by up to 2 points)": 2.5, "rms move of the atoms from their sites, Å": 0.33, "shortest and typical distance from an atom of the first element to the nearest of the second, Å": {"Si–Si": [2.41, 2.79], "Si–Rh": [2.24, 2.37], "Rh–Rh": [2.47, 2.66]}}, "the first cell": {"vectors, Å": [[5.332, -11.819, 0.114], [10.646, 7.873, -0.089], [-0.01, -0.147, 15.149]], "atoms, Å": [["Si", 4.01, 0.85, 2.84], ["Si", 6.58, -8.72, 4.59], ["Si", 9.22, -8.77, 6.71], ["Si", 6.04, -9.07, 2.09], ["Si", 6.58, -8.91, 7.06], ["Si", 4.08, 0.9, 10.67], ["Si", 7.05, -9.36, 12.77], ["Si", 1.27, 0.74, 8.53], ["Si", 5.11, -8.84, 9.19], ["Si", 4.69, 0.94, 7.84], ["Si", 6.45, -4.95, 4.56], ["Si", 7.41, -6.65, 0.37], ["Si", 9.0, -5.06, 6.86], ["Si", 8.28, -7.07, 10.34], ["Si", 5.43, -5.09, 9.25], ["Si", 9.46, -2.97, 3.08], ["Si", 6.36, -1.09, 4.5], ["Si", 9.02, -0.99, 6.81], ["Si", 6.53, -1.1, 12.0], ["Si", 7.1, -2.9, 8.12], ["Si", 8.75, -1.44, 14.37], ["Si", 6.41, 2.93, 4.53], ["Si", 6.87, 0.89, 0.86], ["Si", 9.13, 2.98, 6.74], ["Si", 9.59, 1.07, 10.67], ["Si", 6.26, 2.85, 12.11], ["Si", 7.16, 0.98, 8.46], ["Si", 8.86, 2.8, 14.32], ["Si", 9.52, 4.88, 2.95], ["Si", 11.92, -4.99, 4.78], ["Si", 6.99, 4.82, 0.88], ["Si", 14.29, -5.02, 6.97], ["Si", 9.19, 4.98, 10.59], ["Si", 11.53, -5.0, 12.44], ["Si", 6.82, 4.76, 8.33], ["Si", 14.37, -4.93, 14.47], ["Si", 10.71, -5.02, 9.79], ["Si", 15.16, -3.17, 3.16], ["Si", 11.42, -0.94, 4.65], ["Si", 14.1, -1.08, 7.02], ["Si", 13.58, -1.19, 1.97], ["Si", 14.13, -0.84, 4.54], ["Si", 14.57, -3.11, 10.75], ["Si", 11.61, -0.88, 12.11], ["Si", 12.01, -2.98, 8.5], ["Si", 4.02, -9.06, 14.21], ["Si", 11.45, -1.45, 14.83], ["Si", 4.56, -6.16, 3.03], ["Si", 11.63, 2.8, 4.46], ["Si", 12.07, 0.96, 1.08], ["Si", 3.84, -4.89, 6.85], ["Si", 4.11, -6.93, 10.8], ["Si", 11.8, 3.08, 12.16], ["Si", 12.23, 0.92, 8.27], ["Si", 3.96, -5.1, 14.16], ["Si", 10.96, 3.04, 9.46], ["Si", 11.44, 2.78, 14.68], ["Si", 1.2, -1.13, 4.7], ["Si", 1.58, -2.98, 1.04], ["Si", 3.92, -1.14, 6.62], ["Si", 4.04, -2.97, 10.48], ["Si", 1.13, -1.07, 12.25], ["Si", 1.48, -2.77, 8.37], ["Si", 3.92, -1.28, 14.17], ["Rh", 1.83, 0.88, 1.02], ["Rh", 5.21, 0.93, 5.24], ["Rh", 8.37, -8.65, 1.67], ["Rh", 2.63, 0.94, 6.3], ["Rh", 1.63, 0.97, 3.62], ["Rh", 8.93, -8.98, 4.34], ["Rh", 4.45, 0.85, 0.44], ["Rh", 9.01, -8.99, 14.31], ["Rh", 5.19, 0.82, 12.88], ["Rh", 8.31, -9.44, 8.89], ["Rh", 2.46, 0.52, 13.7], ["Rh", 1.74, 0.93, 10.87], ["Rh", 9.11, -8.79, 11.66], ["Rh", 6.35, -8.85, 14.88], ["Rh", 9.76, -6.91, 3.06], ["Rh", 5.85, -5.11, 1.4], ["Rh", 10.47, -6.94, 5.53], ["Rh", 8.48, -5.02, 1.8], ["Rh", 7.73, -7.04, 5.98], ["Rh", 6.91, -6.9, 3.2], ["Rh", 8.84, -5.02, 4.44], ["Rh", 9.98, -6.87, 0.58], ["Rh", 6.3, -4.98, 7.0], ["Rh", 6.3, -5.49, 11.36], ["Rh", 6.75, -7.16, 8.53], ["Rh", 8.93, -5.01, 14.35], ["Rh", 10.49, -7.05, 13.18], ["Rh", 8.13, -4.9, 9.15], ["Rh", 7.66, -7.03, 13.12], ["Rh", 6.2, -8.15, 11.02], ["Rh", 9.12, -5.32, 11.7], ["Rh", 9.75, -7.02, 8.36], ["Rh", 6.31, -4.96, 13.98], ["Rh", 7.34, -3.1, 0.48], ["Rh", 5.61, -0.98, 2.17], ["Rh", 10.53, -3.09, 5.32], ["Rh", 8.28, -0.94, 1.67], ["Rh", 7.85, -2.99, 5.9], ["Rh", 7.05, -3.06, 3.21], ["Rh", 8.83, -1.05, 4.38], ["Rh", 9.92, -2.93, 0.7], ["Rh", 6.23, -0.9, 7.02], ["Rh", 9.41, -3.07, 10.62], ["Rh", 5.44, -0.64, 9.65], ["Rh", 10.45, -2.89, 13.17], ["Rh", 8.14, -1.05, 9.19], ["Rh", 7.77, -3.12, 12.83], ["Rh", 6.52, -3.02, 10.41], ["Rh", 9.08, -0.89, 11.99], ["Rh", 9.67, -2.96, 8.0], ["Rh", 6.29, -1.14, 14.52], ["Rh", 9.79, 0.92, 2.95], ["Rh", 5.56, 2.67, 2.22], ["Rh", 10.43, 1.02, 5.45], ["Rh", 8.26, 2.77, 1.51], ["Rh", 7.87, 1.02, 6.09], ["Rh", 7.25, 0.9, 3.37], ["Rh", 8.83, 2.94, 4.29], ["Rh", 9.92, 0.61, 0.3], ["Rh", 6.17, 2.85, 7.02], ["Rh", 5.59, 2.52, 9.63], ["Rh", 10.52, 1.32, 12.94], ["Rh", 8.31, 2.98, 9.22], ["Rh", 7.86, 0.81, 13.63], ["Rh", 7.25, 0.89, 10.95], ["Rh", 8.66, 3.01, 11.92], ["Rh", 9.77, 0.96, 8.17], ["Rh", 6.25, 2.77, 14.69], ["Rh", 11.07, -4.67, 2.53], ["Rh", 10.52, 4.79, 5.27], ["Rh", 13.67, -5.14, 1.63], ["Rh", 7.82, 4.89, 6.08], ["Rh", 7.11, 4.89, 3.31], ["Rh", 14.34, -4.9, 4.51], ["Rh", 9.91, 4.69, 0.39], ["Rh", 11.37, -5.03, 7.28], ["Rh", 10.39, 4.96, 12.77], ["Rh", 13.25, -4.99, 9.25], ["Rh", 7.81, 4.88, 13.7], ["Rh", 12.07, -6.93, 10.86], ["Rh", 13.87, -4.99, 12.02], ["Rh", 9.77, 4.94, 8.16], ["Rh", 11.53, -5.06, 14.85], ["Rh", 12.49, -2.96, 1.06], ["Rh", 11.13, -1.05, 2.25], ["Rh", 5.06, -10.2, 5.73], ["Rh", 13.09, -3.13, 6.28], ["Rh", 12.84, -2.68, 3.67], ["Rh", 15.16, -2.73, 0.76], ["Rh", 11.44, -1.05, 7.1], ["Rh", 10.71, -0.95, 9.82], ["Rh", 5.11, -10.94, 13.03], ["Rh", 13.28, -1.06, 9.26], ["Rh", 13.12, -2.95, 13.69], ["Rh", 12.12, -3.03, 10.96], ["Rh", 14.02, -1.05, 11.81], ["Rh", 14.95, -3.02, 8.33], ["Rh", 10.98, 2.97, 2.11], ["Rh", 5.08, -6.99, 5.34], ["Rh", 2.91, -5.04, 1.1], ["Rh", 13.07, 0.82, 5.94], ["Rh", 12.94, 0.85, 3.17], ["Rh", 3.35, -4.94, 4.58], ["Rh", 4.33, -7.58, 1.1], ["Rh", 11.49, 2.93, 7.1], ["Rh", 4.87, -7.03, 13.25], ["Rh", 2.82, -4.73, 9.12], ["Rh", 12.81, 0.4, 14.05], ["Rh", 12.21, 1.17, 10.69], ["Rh", 3.49, -4.95, 11.81], ["Rh", 4.08, -6.89, 8.19], ["Rh", 4.39, -3.31, 2.79], ["Rh", 10.95, 6.74, 2.25], ["Rh", 5.18, -3.04, 5.35], ["Rh", 3.05, -1.3, 1.58], ["Rh", 2.51, -2.94, 6.23], ["Rh", 1.88, -3.05, 3.45], ["Rh", 3.57, -1.04, 4.27], ["Rh", 4.69, -3.0, 0.27], ["Rh", 0.64, -0.95, 6.99], ["Rh", 10.65, 6.87, 9.93], ["Rh", 5.09, -2.98, 12.74], ["Rh", 2.88, -0.93, 8.89], ["Rh", 2.31, -3.31, 13.86], ["Rh", 1.6, -3.03, 10.8], ["Rh", 3.47, -1.1, 11.76], ["Rh", 4.71, -2.96, 8.18], ["Rh", 0.74, -1.17, 14.74]]}, "notes_on_the_results": {"doubts": ["The perfect crystal should give zero, but gives 20 µΩ·cm in r²SCAN, 21 µΩ·cm in PBEsol and 21 µΩ·cm in LDA, as the fit can take low transitions between a crystal's own bands for scattering, and a distorted host may truly scatter. But these cells' spectrum in PBEsol is flat on average up to 0.3 eV, and each method's value is within 10% of what its lowest 0.05 eV gives with no fit, so the fit probably doesn't err so here.", "Even with no defects, the shaken crystal's atoms ended 0.04 Å (rms) from the sites that another functional gave, so the host is unstable, or its structure depends on the functional. Its own distortion is in these values and in the perfect crystal's."]}, "run_times": ["relaxations with the learned potential PET-MAD, and not DFT, 4 runs (192 atoms): 51 to 120 s each on 4 vCPUs (AMD EPYC, Intel Xeon).", "PBEsol relaxation, in VASP, 7 runs (192 atoms): 830 to 5,445 s each on 32 vCPUs (AMD EPYC, Intel Xeon).", "r²SCAN single point with optical matrix elements, in VASP, 6 runs (192 atoms): 2,201 to 3,418 s each on 32 vCPUs (AMD EPYC, Intel Xeon).", "PBEsol single point with optical matrix elements, in VASP, 6 runs (192 atoms): 846 to 3,083 s each on 32 vCPUs (AMD EPYC, Intel Xeon).", "LDA single point with optical matrix elements, in VASP, 6 runs (192 atoms): 1,731 to 3,095 s each on 32 vCPUs (AMD EPYC)."]}